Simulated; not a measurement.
{"step": "NH2NH* → NH2* + NH*", "face": "Pt(111)", "about": "Part of a network of reactions for the thermal atomic layer deposition of Pt on itself. The slab was cut from the crystal at rev-vdW-DF2's lattice (a = 3.954 Å), and is 6.8 Å thick, with its lowest 50% of atoms held. In rev-vdW-DF2's tests of this slab with Cl, CO and an adatom, a finer k-mesh than the energies' moved an energy of adsorption by up to 0.02 eV (1.5%), a wider cell (where the site was the same) by 0.03 eV (1.7%), and more held layers by 0.04 eV (2.7%), where the percentages are of those energies' mean size.", "method": "Plane-wave PAW DFT in our DFT code. rev-vdW-DF2 made the structures and vibrations, from starts that learned potentials proposed, and r²SCAN+rVV10, optB88-vdW and RPBE are single points on those structures. optB88-vdW is close kin to rev-vdW-DF2, so their agreement shows little, and RPBE has no dispersion, so it binds large fragments too weakly. A star marks what is adsorbed. Each fragment is alone in its cell on a clean face, where a film that grows is crowded and rough. Energies are electronic, with no zero-point energy unless they say so. The slab is Pt76, with its lowest 38 atoms held, in a cell of 1.29 nm² by 22.5 Å, with a dipole correction. Its k-mesh is 2×2 shifted for structures and 3×3 shifted for energies, which are extrapolated from a Gaussian smearing of 0.2 eV. Each energy had a search for lower electronic states. rev-vdW-DF2's also tested for a magnet, and the other methods have spin only where it found one. Wavenumbers are with the slab held still, so by the reduced mass the stretch of a bond to one of its atoms is too low, by up to about half where that atom is much the lighter. Reactants and products are each at their lowest found, and apart, from runs that aren't among those timed here. Atoms count as bonded within 1.22 times the sum of their covalent radii plus 0.1 Å, and hollows of different stacking aren't told apart.", "search": "The learned potential PET-MAD began 18 scans and 40 guesses with the bonds half made, and refined the lowest, which it also tried at 24 other places. Another learned potential climbed from 32 copies of the lowest tops. DFT tried 2 of the lowest paths, and a lower one may exist. Moves between sites and conformers are taken to be faster than the step. One calculator jumped between all these structures, which is the likely cause of any warning on its trajectory's energy.", "known_errors": ["Against 15 barriers of small molecules on Ru, Rh, Ir and NiAl, derived from measurements (three are those of functionals that match molecular beams, one of them RPBE), the mean absolute error was 0.41 eV (46% of the mean size) in rev-vdW-DF2, 0.50 (55%) in r²SCAN+rVV10, 0.35 (39%) in optB88-vdW and 0.16 (18%) in RPBE. On average rev-vdW-DF2 put the 7 from the gas 0.56 eV (77%) too low, the 5 splittings on the surface 0.29 eV (31%) too low and the 3 recombinations 0.28 eV (22%) too high. In rev-vdW-DF2, 29 differences between them of over 0.2 eV (0.87 on average) were 58% off, and 86% had the right sign. So rev-vdW-DF2 missed our pass mark (0.2 eV and 25%, with differences under 50% off and 85% right in sign). RPBE met it. Trends between faces are barely tested. No measured case had a halogen, a precursor or a large ligand, or was on Mo or a silicide.", "A random 162 steps were searched again on PET-MAD alone, about three times as hard and from another seed. In rev-vdW-DF2 its top was over 0.1 eV lower (about 14% of a typical barrier) in 24, and that much higher in 11. Only 10 of the lower ones were converged saddles that lead to the products, and those were at most 0.5 eV lower.", "As a test of the program alone, VASP made r²SCAN+rVV10 single points on the same structures for 1099 steps of smaller fragments without spin. Its barriers differed from our DFT code's by a mean 0.004 eV (0.6% of their mean size), and by at most 0.03."], "outcome": "The top is a saddle that was converged on DFT's forces, with a negative curvature along its mode. DFT relaxations from its two sides gave the structures before and after it. Those could stop at 0.05 eV/Å, so either may be a shelf and no true minimum.", "top_above_the_reactants_eV": {"rev-vdW-DF2": 0.95, "r²SCAN+rVV10": 1.06, "optB88-vdW": 0.91, "RPBE": 0.89, "range": "0.17 eV, 18% of their mean size (0.15 eV without RPBE)"}, "reaction_energy_eV": {"rev-vdW-DF2": -0.77, "r²SCAN+rVV10": -0.89, "optB88-vdW": -0.76, "RPBE": -0.72, "range": "0.17 eV, 22% of their mean size (0.13 eV without RPBE)", "signs": "agree"}, "rates": {"about": "By transition-state theory, at kT/h over the highest in free energy of the top and the two sides, with no tunnelling, diffusion or count of equivalent paths. Where two fragments meet, a constant is per site, and is to be multiplied by both coverages. The adsorbate's atoms vibrate harmonically on a rigid slab, with imaginary modes and those under 50 cm⁻¹ raised to that, which understates the entropy of what is loosely bound.", "°C": [200, 300, 400], "forward": {"rev-vdW-DF2_zero_point_change_to_the_top_eV": -0.17, "rev-vdW-DF2_prefactor_over_the_top_at_300_°C_per_s": "4.6e+13", "log10_rate_constant_per_s": {"rev-vdW-DF2": [5.2, 6.8, 8.0], "r²SCAN+rVV10": [4.0, 5.8, 7.1], "optB88-vdW": [5.6, 7.2, 8.3], "RPBE": [5.8, 7.3, 8.4], "range": [1.8, 1.5, 1.3], "range_without_RPBE": [1.6, 1.4, 1.2]}}, "backward": {"rev-vdW-DF2_zero_point_change_to_the_top_eV": -0.1, "rev-vdW-DF2_prefactor_over_the_top_at_300_°C_per_s": "4.3e+13", "log10_rate_constant_per_s": {"rev-vdW-DF2": [-3.7, -0.6, 1.6], "r²SCAN+rVV10": [-6.3, -2.7, -0.2], "optB88-vdW": [-3.2, -0.2, 2.0], "RPBE": [-2.5, 0.4, 2.5], "range": [3.8, 3.1, 2.7], "range_without_RPBE": [3.1, 2.5, 2.2]}}}, "in_rev-vdW-DF2": {"apart": {"NH2NH*": "N to 2 Pt; N to 1 Pt", "NH2*": "N to 2 Pt", "NH*": "N to 3 Pt"}, "along_the_path": {"before": {"eV_against_the_top_on_the_structures_mesh": -0.94, "parting_N1–N3_Å": 1.45, "bonded": "N to 2 Pt; N to 1 Pt"}, "top": {"eV_against_the_top_on_the_structures_mesh": 0.0, "parting_N1–N3_Å": 2.36, "bonded": "N to 2 Pt; N to 1 Pt"}, "after": {"eV_against_the_top_on_the_structures_mesh": -0.76, "parting_N1–N3_Å": 3.36, "bonded": "N to 3 Pt; N to 1 Pt"}}, "at_the_top": {"bonds_to_the_slab_Å": {"N1–Pt(s)": [1.96, 1.96], "N3–Pt(s)": [1.99]}, "own_bonds_Å": {"N1–H2": 1.03, "N3–H4": 1.02, "N3–H5": 1.02}, "bader_charge_e": -0.42, "bader_charges_e": {"N1": -0.73, "H2": 0.41, "N3": -0.85, "H4": 0.37, "H5": 0.37}, "work_function_eV": {"clean": 5.95, "with_it": 5.24}, "d_band_centre_of_the_bonded_atoms_when_clean_eV": -2.18, "largest_move_of_a_slab_atom_Å": 0.22, "wavenumbers_cm-1": "281i 153 156 323 366 481 491 531 601 809 848 1444 3342 3350 3469", "structure_Å": "N1 0.00 0.00 1.33; H2 0.26 -0.36 2.26; N3 -1.35 1.82 2.00; H4 -2.16 1.49 2.53; H5 -0.79 2.49 2.53; Pt(s) -1.26 -0.83 0.09; Pt(s) 1.16 0.97 0.09; Pt(s) -1.67 2.25 0.09"}}, "run_times": ["a search for a fragment's poses with the learned potential PET-MAD (81 atoms): 159 s on 16 vCPUs (AMD EPYC).", "a search for a step's saddles with the learned potential PET-MAD (81 atoms): 770 s on 16 vCPUs (Intel Xeon).", "rev-vdW-DF2 search for a saddle and its ends in our DFT code, with the learned potential PET-MAD choosing the steps (81 atoms): 849 s on 16 vCPUs (Intel Xeon).", "rev-vdW-DF2 relaxation of a slab in our DFT code (76 atoms): 85 s on 16 vCPUs (Intel Xeon).", "rev-vdW-DF2 single point on a slab in our DFT code, with a search for lower electronic states, 3 runs (76 to 81 atoms): 46 to 482 s each on 16 vCPUs (AMD EPYC, Intel Xeon).", "r²SCAN+rVV10 single point on a slab in our DFT code, with a search for lower electronic states, 2 runs (76 to 81 atoms): 208 to 213 s each on 16 vCPUs (AMD EPYC).", "optB88-vdW single point on a slab in our DFT code, with a search for lower electronic states, 2 runs (76 to 81 atoms): 56 to 71 s each on 16 vCPUs (AMD EPYC).", "RPBE single point on a slab in our DFT code, with a search for lower electronic states, 2 runs (76 to 81 atoms): 78 to 94 s each on 16 vCPUs (AMD EPYC, Intel Xeon).", "searches for saddles and their ends with a learned potential, and not DFT (81 atoms): 10 s on one shared H100.", "rev-vdW-DF2 force constants of an adsorbate by finite differences in our DFT code (81 atoms): 501 s on 16 vCPUs (AMD EPYC)."]}